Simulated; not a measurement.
{"formula": "C28H24CoN6O8", "space_group": "P-1", "property": "relaxed structure and formation energy", "method": {"name": "r²SCAN+rVV10", "program": "dft", "known_error": "On molecular and organic crystals with hydrogen in our tests, none with a Hubbard U, it put 14 formation energies 0.1 eV per atom below their measured enthalpies, and made volumes 5% too small, on average. Its competing phases and elements may have used any of our builds. Put on one zero, their energies agreed within 0.13 meV per atom in nine of ten, but about one magnetic run in fifty ended in another state."}, "notes": ["The hull is built from a list of measured and predicted phases of these elements, in the same method. Most of those were relaxed by a learned potential and then loosely by DFT, which in a few left the potential's cell as it was.", "In our tests the cohesive energies of 22 transition metals missed by 0.4 eV per atom on average, and a compound carries its elements' errors in proportion.", "The formation energy leaves out zero-point energy, which matters with so much hydrogen, and in our tests those of compounds rich in N–H bonds lay 0.06 to 0.19 eV per atom below their measured enthalpies.", "The cohesive energy is relative to free atoms, and not to free molecules.", "An organic compound can lie far above the hull and still keep, since its bonds change only over high barriers.", "The groups are judged by their atoms' distances, and leave out bonds to metals.", "A label such as N1 counts that element's sites, in the structure's order.", "The formation energy is relative to N₂ molecules, H₂ molecules, ferromagnetic fcc Co (lower in r²SCAN+rVV10 than its usual form), graphite and O₂ molecules.", "Our list of phases has no other structure of this formula, so none was compared.", "Without a U, the gap in r²SCAN+rVV10 of a compound with moments on an open d shell can be several times too narrow.", "r²SCAN+rVV10 can choose the wrong magnetic order, or give one to a crystal that really has none."], "caution": "Some of these results are doubtful; see the notes after them.", "values": {"formation_energy_eV_per_atom": -0.268, "energy_above_hull_meV_per_atom": 199, "cohesive_energy_eV_per_atom": 5.17, "band_gap_eV": 1.71, "gap_is_direct": false, "least_direct_gap_eV": 1.72, "density_g_per_cm3": 1.56, "volume_Å3_per_atom": 10.03, "magnetic_order": "ferromagnetic", "kind_of_order_is_decided_in_this_method": false, "net_moment_μB_per_formula_unit": 3.0, "covalent_groups_of_non_metals_per_formula_unit": {"C6H6N2O": 2, "C8H4NO2": 2, "H2O": 2}, "dimensions_of_bonding": 0, "is_polar": false, "nearest_neighbours_Å": {"H–O": 0.97, "N–H": 1.01, "H–C": 1.08, "N–C": 1.16, "C–O": 1.25, "C–C": 1.38, "Co–O": 2.07}, "neighbours": {"N1": "2 C at 1.34 Å (119° apart) and 1 Co at 2.08 Å", "N2": "2 H at 1.01 and 1.02 Å (117° apart) and 1 C at 1.33 Å", "N3": "1 C at 1.16 Å", "H1, H2, H3, H4, H5, H6, H10 and H12": "1 C at 1.08 Å", "H7": "1 O at 1.00 Å, facing 1 O at 1.64 Å (O–H···O 167°)", "H8 and H11": "1 N at 1.01 to 1.02 Å, facing 1 O at 1.86 to 1.92 Å (N–H···O 152 to 164°)", "H9": "1 O at 0.97 Å, facing 1 O at 1.89 Å (O–H···O 162°)", "Co": "4 O (2 at 2.07 and 2 at 2.12 Å) and 2 N at 2.08 Å [CoO₄N₂ octahedron]", "C1, C3, C4, C9, C11 and C13": "1 H at 1.08 Å and 2 C at 1.38 to 1.40 Å (C–C–C 119 to 120°)", "C2": "2 O at 1.26 Å (125° apart) and 1 C at 1.50 Å", "C5 and C6": "1 H at 1.08 Å, 1 N at 1.34 Å and 1 C at 1.39 Å (N–C–C 122 to 123°)", "C7, C8 and C12": "3 C at 1.39 to 1.50 Å", "C10": "1 O at 1.25 Å, 1 N at 1.33 Å (O–C–N 122°) and 1 C at 1.49 Å", "C14": "1 N at 1.16 Å and 1 C at 1.42 Å (N–C–C 179°)", "O1": "1 C at 1.26 Å and 1 Co at 2.07 Å (C–O–Co 126°)", "O2 and O4": "1 C at 1.25 to 1.26 Å", "O3": "2 H at 0.97 and 1.00 Å (107° apart) and 1 Co at 2.12 Å"}, "lowest_mixture_of_other_formulas": [{"formula": "C", "share_of_atoms": 0.381}, {"formula": "(NH4)2CO3·H2O", "space_group": "Pnma", "share_of_atoms": 0.254, "formation_energy_eV_per_atom": -0.855, "structure_is_from": "OQMD"}, {"formula": "NH4CH2O2N", "space_group": "Ibam", "share_of_atoms": 0.246, "formation_energy_eV_per_atom": -0.731, "structure_is_from": "the Materials Project"}, {"formula": "NH3·H2O", "space_group": "Pbca", "share_of_atoms": 0.104, "formation_energy_eV_per_atom": -0.675}, {"formula": "Co", "share_of_atoms": 0.015}], "energy_above_that_mixture_meV_per_atom": 199}, "structure": {"cell": {"a": 7.674, "b": 9.751, "c": 9.748, "alpha": 76.75, "beta": 82.24, "gamma": 71.5}, "sites": [["N", "2i", 0.0036, 0.2155, 0.9138], ["N", "2i", 0.3518, 0.5596, 0.8558], ["N", "2i", 0.4337, 0.6892, 0.3699], ["H", "2i", 0.0311, 0.6088, 0.7531], ["H", "2i", 0.0651, 0.8025, 0.4935], ["H", "2i", 0.1279, 0.276, 0.6394], ["H", "2i", 0.2381, 0.4666, 0.2811], ["H", "2i", 0.2457, 0.722, 0.1769], ["H", "2i", 0.2562, 0.1721, 0.9928], ["H", "2i", 0.2396, 0.8893, 0.834], ["H", "2i", 0.2599, 0.6405, 0.7938], ["H", "2i", 0.3652, 0.8409, 0.9628], ["H", "2i", 0.4011, 0.0542, 0.2214], ["H", "2i", 0.4465, 0.5905, 0.8963], ["H", "2i", 0.4069, 0.8627, 0.6474], ["Co", "1a", 0, 0, 0], ["C", "2i", 0.025, 0.4981, 0.7987], ["C", "2i", 0.0346, 0.09, 0.2658], ["C", "2i", 0.0793, 0.1834, 0.4737], ["C", "2i", 0.126, 0.5429, 0.2205], ["C", "2i", 0.1321, 0.6851, 0.1613], ["C", "2i", 0.1491, 0.2551, 0.9321], ["C", "2i", 0.1559, 0.1228, 0.3545], ["C", "2i", 0.1662, 0.3952, 0.8768], ["C", "2i", 0.1861, 0.2284, 0.5476], ["C", "2i", 0.3301, 0.4278, 0.9122], ["C", "2i", 0.3416, 0.104, 0.312], ["C", "2i", 0.3705, 0.2148, 0.501], ["C", "2i", 0.4489, 0.1508, 0.3839], ["C", "2i", 0.4789, 0.2669, 0.5728], ["O", "2i", 0.1097, 0.0039, 0.1816], ["O", "2i", 0.1357, 0.844, 0.722], ["O", "2i", 0.2731, 0.9242, 0.9125], ["O", "2i", 0.438, 0.334, 0.9963]], "relaxed_in": "r²SCAN+rVV10", "before_relaxation": {"source": "a measured one from the Crystallography Open Database", "space_group": "P-1", "cell": {"a": 7.647, "b": 9.927, "c": 10.278, "alpha": 78.68, "beta": 84.2, "gamma": 71.56}, "sites": [["N", "2i", 0.0048, 0.2119, 0.9083], ["N", "2i", 0.3386, 0.5568, 0.8655], ["N", "2i", 0.4416, 0.6958, 0.3682], ["H", "2i", 0.0244, 0.5786, 0.7621], ["H", "2i", 0.0424, 0.8126, 0.5137], ["H", "2i", 0.1359, 0.254, 0.6152], ["H", "2i", 0.221, 0.4967, 0.2772], ["H", "2i", 0.228, 0.7252, 0.1841], ["H", "2i", 0.2399, 0.1912, 0.9815], ["H", "2i", 0.25, 0.892, 0.856], ["H", "2i", 0.262, 0.621, 0.81], ["H", "2i", 0.353, 0.857, 0.962], ["H", "2i", 0.3902, 0.076, 0.2325], ["H", "2i", 0.42, 0.579, 0.898], ["H", "2i", 0.4339, 0.8486, 0.643], ["Co", "1a", 0, 0, 0], ["C", "2i", 0.0202, 0.4862, 0.7987], ["C", "2i", 0.0338, 0.0973, 0.2543], ["C", "2i", 0.0797, 0.1802, 0.4602], ["C", "2i", 0.1261, 0.5585, 0.2244], ["C", "2i", 0.1293, 0.6956, 0.1683], ["C", "2i", 0.1461, 0.2556, 0.9292], ["C", "2i", 0.1549, 0.1283, 0.3441], ["C", "2i", 0.1606, 0.3915, 0.8771], ["C", "2i", 0.1857, 0.2212, 0.5368], ["C", "2i", 0.3224, 0.4273, 0.9152], ["C", "2i", 0.3378, 0.1148, 0.3078], ["C", "2i", 0.3664, 0.2131, 0.4963], ["C", "2i", 0.4438, 0.1586, 0.3829], ["C", "2i", 0.4745, 0.2628, 0.5727], ["O", "2i", 0.1122, 0.0205, 0.1689], ["O", "2i", 0.1366, 0.8434, 0.7326], ["O", "2i", 0.2757, 0.922, 0.9219], ["O", "2i", 0.4332, 0.3386, 0.993]]}}, "measured": ["Measured at an unlisted temperature: a = 7.647 Å, b = 9.927 Å, c = 10.278 Å, α = 78.68°, β = 84.20° and γ = 71.56° (Acta Crystallographica E, 2015; COD 2240581). The relaxed volume is 7.4% smaller. In the measured cell, the relaxed fractional coordinates put every atom but H within 0.20 Å of its measured place, and every H within 0.36 Å. A measured place of H is often rough, above all where it was found with X-rays, which hardly see H and put it too near the atom that it is bonded to."], "notes_on_the_results": {"notes": ["DFT reaches this structure both by itself and after a learned potential has taken the relaxation's first steps. No distortion of lower symmetry was looked for, except any that an order of spins or orbitals brings, so the crystal may be unstable against one.", "Its volume ends 7% smaller than in the measured structure from which it began. The calculation leaves out thermal and zero-point expansion.", "The strongest bonds, judged by their lengths, form separate CoC₂₈O₈N₆H₂₄ groups, and the shortest contact between those is H–O at 1.86 Å. Between atoms other than H it is O–O at 2.83 Å.", "The magnetic order is undecided, since the lowest states are too close to rank with confidence. The spins lie 7.7 Å or more apart and hardly couple, so they would be paramagnetic at all but the lowest temperatures.", "With one of its ions in another spin state, the crystal lies about as low, and the real one may be in that state.", "The band gap is indirect, from Γ to the zone-boundary point k = (0, 0, 0.5). Both edges of the gap belong to the minority spin. The least direct gap within one spin lies at the zone-boundary point k = (0, 0, 0.5). Here k is in the reciprocal axes of the conventional cell."]}, "run_times": {"relaxation_and_ground_state": ["The learned potential PET-OMat, first guess at the structure, which DFT may not use (67 atoms): 40 s on 4 vCPUs (AMD EPYC).", "r²SCAN+rVV10 single point, 18 runs: from 12 s (67 atoms, 12 k-points, spin-polarised, light settings) to 1.9 min (67 atoms, 64 k-points, spin-polarised) on 16 vCPUs, summing to 9.2 min.", "r²SCAN+rVV10 relaxation, 8 runs (spin-polarised): from 19 s (67 atoms, 12 k-points, 2 steps) to 2.4 min (67 atoms, 12 k-points, 17 steps) on 16 vCPUs, summing to 10 min.", "r²SCAN+rVV10 single point with band energies, 3 runs (67 atoms, 64 k-points, spin-polarised): from 53 s (bands at 15 k-points) to 3.2 min (bands at 59 k-points) on 16 vCPUs, summing to 6.8 min.", "Together these used 7.1 vCPU-hours."]}}